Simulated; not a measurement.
{"formula": "V4WCr3", "space_group": "Pmmm", "property": "electric field gradients and quadrupole couplings", "method": {"name": "r²SCAN", "program": "dft", "known_error": "In our tests on 74 crystals, none a known magnet or with a U, 83 quadrupole couplings lay typically 10% from the measured ones, but small ones can be far off, and in four salts with nearly degenerate d orbitals Fe's Mössbauer splittings were mostly 1.6 to 3 times too large."}, "notes": ["The gradients are for atoms at rest. Vzz is the tensor's principal value of largest size. A coupling is the size of eQVzz/h, for the isotope's tabulated quadrupole moment Q (Stone, IAEA, INDC(NDS)-0833, 2021). A site's number counts its element's sites in the structure's order.", "Spin–orbit coupling is left out, which can move the gradients at and beside W. In our tests it moved some heavy elements' by next to nothing, and Bi's in Bi₂Se₃ by over half.", "We haven't compared a gradient at W with measurement, so the known error doesn't cover it.", "The gradients are those of the magnetic state, whose order, uneven filling of the orbitals or slight distortion can give a site a gradient or an asymmetry that the structure's symmetry forbids. Where it makes a site's atoms differ, the largest is given. An NQR line leaves out the hyperfine field of that order, which would split it.", "The remaining notes are on the crystal's structure and ground state.", "r²SCAN puts the magnetic metals Cr, Fe and Co too low in energy beside many of their compounds, so one that has been made can seem unstable, most of all where that element is among its competing phases.", "r²SCAN can give a metal moments that are too large, or that the real one lacks, and can choose the wrong order."], "caution": "Some of these results are doubtful; see the notes after them.", "structure": {"cell": {"a": 2.972, "b": 4.202, "c": 8.424}, "sites": [["V", "1a", 0, 0, 0], ["V", "1c", 0, 0, 0.5], ["V", "2r", 0, 0.5, 0.2604], ["W", "1f", 0.5, 0.5, 0], ["Cr", "1h", 0.5, 0.5, 0.5], ["Cr", "2s", 0.5, 0, 0.2565]], "relaxed_in": "r²SCAN", "starting_structure": "a calculated one from the Alexandria database"}, "values": {"sites": {"V1": {"Vzz_1e21_V_per_m2": -1.32, "asymmetry": 0.9, "Vzz_axis": "along b", "isotope": "51V", "quadrupole_coupling_size_MHz": 1.66, "highest_NQR_line_MHz": 0.325}, "V2": {"Vzz_1e21_V_per_m2": 0.26, "asymmetry": 0.36, "Vzz_axis": "along c", "isotope": "51V", "quadrupole_coupling_size_MHz": 0.323, "highest_NQR_line_MHz": 0.068}, "V3": {"Vzz_1e21_V_per_m2": 0.59, "asymmetry": 0.63, "Vzz_axis": "along b", "isotope": "51V", "quadrupole_coupling_size_MHz": 0.737, "highest_NQR_line_MHz": 0.151}, "W": {"Vzz_1e21_V_per_m2": 5.69, "asymmetry": 0.15}, "Cr1": {"Vzz_1e21_V_per_m2": 0.91, "asymmetry": 0.15, "isotope": "53Cr", "quadrupole_coupling_size_MHz": 3.29, "highest_NQR_line_MHz": 1.65}, "Cr2": {"Vzz_1e21_V_per_m2": 0.45, "asymmetry": 0.69, "isotope": "53Cr", "quadrupole_coupling_size_MHz": 1.62, "highest_NQR_line_MHz": 0.872}}}, "ground_state": {"method": "r²SCAN", "program": "dft", "energy_above_hull_meV_per_atom": 56, "magnetic_order": "ferrimagnetic"}, "notes_on_the_results": {"notes": ["By Löwdin's projections, V1's d orbitals hold 3.97 electrons, and dxy + dx²−y² − (dxz + dyz)/2 − dz² is −0.13, with z along the axis of Vzz; V2's d orbitals hold 3.92 electrons, and dxy + dx²−y² − (dxz + dyz)/2 − dz² is −0.04, with z along the axis of Vzz; V3's d orbitals hold 3.94 electrons, and dxy + dx²−y² − (dxz + dyz)/2 − dz² is +0.02, with z along the axis of Vzz. These counts move charge from anions to cations, so they compare only between sites with like neighbours, and to about 0.03 electron. A positive imbalance makes Vzz more positive, but uneven p orbitals, which aren't counted, often outweigh it.", "At W, Cr1 and Cr2, a coarser mesh of k-points may change the gradient by up to a quarter, or by 0.04 × 10²¹ V/m² where it is small.", "Where the asymmetry is near 1, Vzz's sign and axis say little."]}, "run_times": {"this_property": ["r²SCAN single point with electric field gradients, 2 runs (8 atoms, spin-polarised): 68 s (1,760 k-points) and 1.9 min (3,640 k-points) on 16 vCPUs (AMD EPYC).", "r²SCAN single point (8 atoms, 840 k-points, spin-polarised): 46 s on 16 vCPUs (AMD EPYC).", "Together these used 61 vCPU-minutes."]}}